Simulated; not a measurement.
{"property": "XPS core-level shifts at a defect", "host": "diamond", "formula": "C", "space_group": "Fd-3m", "defect": "Al on a site of C next to S on a site of C", "symbol": "Al_C–S_C(-1)", "charge": -1, "series": ["Core-level shifts of S in diamond", "Core-level shifts of Al in diamond", "Core-level shifts of the host's atoms around a guest on a site of C next to S on a site of C in diamond"], "method": "Every value is calculated by DFT, and not measured, in the plane-wave PAW program VASP 6.6.1. The cell has 216 sites, on a lattice from r²SCAN in our DFT code, with one mean-value k-point, a cutoff of 410 eV and the PAW files Al_GW, C and S_GW. The start is the lowest state of this charge in an earlier search of many sites, shapes and spins, in r²SCAN and HSE06. Its relaxation is in the meta-GGA r²SCAN, as a closed shell. That state's bonds, charges and core levels are used to choose at most three atoms, within 5.5 Å of the defect. On that structure, r²SCAN, the screened hybrid HSE06 and the GGA PBEsol give each one's binding energy as the difference of two total energies (ΔSCF), without and with a whole core hole. Its electron leaves the cell, the valence electrons relax, and the atoms and the other core electrons are held. The hole has no spin, and there is no spin–orbit coupling. Such an energy holds a constant of the PAW file, so only its shift is given, from a reference in the same supercell. Our own code aligns each cell with the perfect one by its far atoms' core levels, and takes out the potential of a charged defect's images, as Kumagai and Oba's point charges (Phys. Rev. B 89, 195205) in the crystal's calculated static permittivity. The warm-ups start from neutral atoms' density, which in a charged cell draws a harmless warning from VASP's mixer (BRMIX).", "definitions": "A positive shift is to a higher binding energy. It's that between two peaks of one sample, with one Fermi level, in the limit of few defects. A defect that moves the Fermi level also moves all the peaks together, which isn't counted. A charged defect's own potential is counted, with no screening by free carriers or by a nearby defect of the other sign. The initial-state part is from the Kohn–Sham core level in the ground state, and the screening part is the rest, which is negative where the electrons screen the hole better than at the reference. The final state is the one that an SCF with a closed shell reached, and there are no satellites, widths or intensities. Few atoms lie beside a dilute defect, so a shift doesn't show that its peak could be seen. A small v is a vacancy.", "lab_check": "This method missed its lab check, whose mark was a mean miss of 25%. On 36 shifts of a host's atom with one or two known bonds changed, r²SCAN's mean miss was 0.63 eV, or 56% of the measured shifts' mean size (59% in HSE06 and 52% in PBEsol). Of the 34 that were measured at 0.3 eV or more, it gave 33 the right sign and 1 almost no shift, but it gave the smaller shift of Si–H in silicon the wrong sign. All are lines of O, C, Si, Ge or As, so no metal's line was checked, and none was measured at a lone defect in a bulk crystal. They are of the same bond at a surface, at an interface or in a film, where its strain, screening and charge differ. Our shift was too large in 13 of the 14 where our defect was charged (mostly O–H), and too small in 15 of the 22 where it was neutral. On 6 shifts between two forms of a guest, mostly in heavily doped or implanted samples, r²SCAN's mean miss was 2.55 eV (89%), with every sign right. Most of that miss is from two shifts in SiO₂ between forms of opposite charge, which it made about 2.5 times too large.", "known_error": "In our tests in r²SCAN, a cell about twice as large moved 35 shifts at 16 charged defects by a mean 0.02 eV (1.5% of their mean size) and at most 0.08, and 12 shifts at 6 neutral ones by a mean 0.04 eV (6%) and at most 0.15, at a deep defect in silicon. A cutoff of 600 eV with harder PAW files for the light elements moved 20 shifts by a mean 0.01 eV (0.7%). Like atoms' core levels in the perfect cells differ by up to 0.04 eV, and mostly by under 0.01, so a shift of under 0.1 eV means little. Searching 61 defects again, with three times the random moves, found a lower state at 7 of their 183 stable charges (4%).", "notes": ["With one k-point, atoms that should be alike beside a deep defect in silicon can differ in their places and shifts, and the most shifted of them is the one given. This host has shown the same error.", "In our tests on a few gas molecules, the frozen core of this PAW file for S made S 2p shifts about 6% larger than all-electron ΔSCF's in PySCF.", "In our tests on a few gas molecules, the frozen core of this PAW file for Al put two Al 2p shifts a mean 0.15 eV (12%) off all-electron ΔSCF's in PySCF."], "lines": [{"line": "S 2p", "atom": "S1", "which": "the defect's own S", "neighbours_in_r²SCAN": "3 C at 1.72 to 1.75 Å and 1 Al at 1.99 Å", "against": "the line of S_C(+2) in the same crystal", "shift_eV": {"r²SCAN": -7.44, "HSE06": -7.67, "PBEsol": -7.18}, "agreement_between_methods": "The three methods agree on the sign. They span 0.49 eV, or 7% of their mean size.", "parts_in_r²SCAN_eV": {"initial_state": -7.44, "screening": 0.0}, "alignment_and_images_included_in_r²SCAN_eV": -1.82, "reference_sites_in_r²SCAN": [{"neighbours": "4 C at 1.70 Å"}]}, {"line": "Al 2p", "atom": "Al2", "which": "the defect's own Al", "neighbours_in_r²SCAN": "3 C at 1.74 to 1.75 Å and 1 S at 1.99 Å", "against": "the line of Al_C(-1) in the same crystal", "shift_eV": {"r²SCAN": 0.61, "HSE06": 0.62, "PBEsol": 0.61}, "agreement_between_methods": "The three methods agree on the sign. They span 0.01 eV, or 2% of their mean size.", "parts_in_r²SCAN_eV": {"initial_state": 0.68, "screening": -0.07}, "alignment_and_images_included_in_r²SCAN_eV": 0.12, "reference_sites_in_r²SCAN": [{"neighbours": "4 C at 1.77 Å"}]}, {"line": "C 1s", "atom": "C5", "which": "the C whose bonds the defect changes most, or one of several such, which is on or near a site of its own, 1.7 Å from the nearest part of the defect", "neighbours_in_r²SCAN": "3 C at 1.51 Å and 1 Al at 1.74 Å", "against": "the line of C in the perfect crystal", "shift_eV": {"r²SCAN": -2.97, "HSE06": -3.05, "PBEsol": -2.87}, "agreement_between_methods": "The three methods agree on the sign. They span 0.18 eV, or 6% of their mean size.", "parts_in_r²SCAN_eV": {"initial_state": -3.03, "screening": 0.06}, "alignment_and_images_included_in_r²SCAN_eV": -0.43, "reference_sites_in_r²SCAN": [{"neighbours": "4 C at 1.54 Å"}]}], "structure_in_r²SCAN": {"shape": "One S lies 0.36 Å from a 4-fold site of C, with 3 C at 1.72 to 1.75 Å and 1 Al at 1.99 Å. One Al lies on a 4-fold site of C, with 3 C at 1.74 to 1.75 Å and 1 S at 1.99 Å. Those two atoms are 1.99 Å apart.", "largest_force_eV_per_Å": 0.02, "triplet_above_the_closed_shell_at_this_structure_and_k_point_eV": 1.25, "nearest_and_most_shifted_atoms": {"columns": "atom, x, y and z (Å from the defect's middle), and initial-state shift (eV; Al 2p, C 1s and S 2p) from its own site in the perfect crystal, or for one of the defect's own atoms from its reference", "rows": ["S1 -0.530 0.530 -0.654 -7.44", "Al2 0.530 -0.530 0.654 +0.68", "C3 -1.611 -0.659 -1.274 -2.02", "C4 0.659 1.611 -1.274 -2.02", "C5 1.470 -1.469 -0.477 -3.03", "C6 -1.404 1.405 0.586 -0.12", "C7 -0.623 -1.466 1.587 -2.86", "C8 1.466 0.624 1.586 -2.85", "C9 -2.325 0.383 -2.125 -0.74", "C10 -0.383 2.325 -2.126 -0.75", "C11 -0.513 -1.384 -2.104 -0.71", "C12 1.384 0.513 -2.105 -0.71", "C13 2.255 -2.255 0.542 -0.64", "C14 2.250 -0.400 2.385 -0.53", "C15 0.401 -2.250 2.386 -0.53", "C16 -2.259 2.259 -0.322 -0.38", "C17 -2.347 -1.434 -0.308 -0.99", "C18 1.434 2.347 -0.309 -0.99", "C19 -3.199 -2.290 -1.199 -0.82"]}, "references": {"Al_C(-1)": "One Al lies on a 4-fold site of C, with 4 C at 1.77 Å.", "S_C(+2)": "One S lies on a 4-fold site of C, with 4 C at 1.70 Å."}, "primitive_cell_Å": ["0.0000 1.7799 -1.7799", "-1.7799 -1.7799 0.0000", "0.0000 1.7799 1.7799"], "supercell_matrix": [[-3, 0, 3], [-3, 0, -3], [-3, -6, -3]], "nearest_image_Å": 10.7}, "run_times": ["r²SCAN relaxation in VASP, with core levels and a triplet's single point, 3 runs (216 atoms): 302 to 411 s each on 16 vCPUs (AMD EPYC, Intel Xeon).", "r²SCAN relaxation of the perfect cell in VASP, with core levels and Bader charges (216 atoms): 156 s on 16 vCPUs (AMD EPYC).", "r²SCAN single point in VASP, and its Bader charges in critic2 (216 atoms): 141 s on 16 vCPUs (AMD EPYC).", "r²SCAN single points without a core hole and with each, in VASP, from a semilocal warm-up, 4 runs (216 atoms): 184 to 451 s each on 16 vCPUs (AMD EPYC, Intel Xeon).", "HSE06 single point without a core hole, in VASP, from a semilocal warm-up, 4 runs (216 atoms): 345 to 444 s each on 16 vCPUs (AMD EPYC, Intel Xeon).", "HSE06 single point with a core hole, in VASP, from a semilocal warm-up, 6 runs (216 atoms): 237 to 490 s each on 16 vCPUs (AMD EPYC, Intel Xeon).", "PBEsol single points without a core hole and with each, in VASP, from a semilocal warm-up, 4 runs (216 atoms): 115 to 205 s each on 16 vCPUs (AMD EPYC).", "PBEsol single point without a core hole, in VASP, from a semilocal warm-up (216 atoms): 80 s on 16 vCPUs (AMD EPYC)."]}